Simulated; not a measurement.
{"formula": "Y8Mg", "space_group": "Fmmm", "property": "magnetic moments under pressure", "method": {"name": "r²SCAN, from cells of slightly less and more volume with the shape and atoms relaxed, at 0 K", "program": "dft", "known_error": "In our tests of r²SCAN on three strongly magnetic metals, the net moment's fall with pressure was within 12% of the measured one in two of them, but three times too small in YFe₂, and in 29 crystals whose d ln m/d ln V was 1 or more, another meta-GGA found no magnetic order in half, and typically differed by a factor of two in the rest."}, "notes": ["The remaining notes are on the crystal's structure and ground state.", "r²SCAN can give a metal moments that are too large, or that the real one lacks, and can choose the wrong order."], "structure": {"cell": {"a": 5.146, "b": 14.624, "c": 15.595}, "sites": [["Y", "8h", 0, 0.3335, 0], ["Y", "8i", 0, 0, 0.3313], ["Y", "16m", 0, 0.1682, 0.165], ["Mg", "4a", 0, 0, 0]], "relaxed_in": "r²SCAN", "starting_structure": "a calculated one from the Alexandria database"}, "values": {"log_moment_slope_with_log_volume": 0.68, "hydrostatic_bulk_modulus_GPa": 38.3}, "ground_state": {"method": "r²SCAN", "program": "dft", "energy_above_hull_meV_per_atom": 75, "magnetic_order": "ferrimagnetic"}, "notes_on_the_results": {"notes": ["With 2% less and more volume (steps of 0.02 in ln V), and the shape and atoms relaxed, in the same magnetic order, the pressure changes by +0.78 and −0.75 GPa, which is a bulk modulus of 38.3 GPa. Each 1% of volume changes a by 0.39%, b by 0.25% and c by 0.36%.", "The integral of the spin density's size, which is 0.64 μB per atom, changes by −1.55% when squeezed and by +1.17% when stretched, so d ln m/d ln V is 0.68.", "The remaining notes are on the crystal's structure and ground state.", "The crystal's relaxation began in space group I4/mmm with 9 atoms in the primitive cell, and didn't keep that symmetry."]}, "run_times": {"this_property": ["r²SCAN relaxation in a fixed cell, 6 runs (9 atoms, 320 k-points, spin-polarised): from 32 s (1 step) to 57 s (3 steps) on 16 vCPUs, summing to 4.4 min."]}}